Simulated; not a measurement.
{"formula": "SrNpVO6", "space_group": "P312", "property": "orbital make-up of the electronic states", "method": {"name": "r²SCAN+U (U = 1 eV on Np and 1 eV on V), with Löwdin's projections of the states", "program": "dft", "known_error": "We haven't tested it with a U on an f shell, and without a U another choice of orbitals often changes a share by 10 to 60% of itself, and typically moves a centre by 0.1 eV, or by 0.3 for an early metal's d and 0.7 for a metal's p."}, "notes": ["The DFT code projects the states on free atoms' orbitals, made orthogonal by Löwdin's method, and our own script averages over energy, so counts and shares are approximate.", "A shell's centre is the mean energy of the middle 80% of its filled states, over all its element's atoms, and its marks are the means around their 10% and 90% points. Its count includes its share of the bonds, so a formally empty shell has one too.", "What a shell has below the lowest energy that is counted, as in the 2s bands of N, O and F, is left out, so its count can be short.", "Energies are from the valence-band top, and states are counted down to −12 eV. A shell may have gaps between its marks, so its centre is a mean and needn't be a level. Weight in a distant band can pull a mark far out, and the centre too.", "The U lowers the filled states of the shell that it acts on and raises the empty ones, so these figures depend on its size.", "In reality the 5f states of Np are much changed by spin–orbit coupling and by correlation, which are left out, so their figures are only a rough guide.", "The shares of the highest filled and the lowest empty state are means over any states that are degenerate with them. Those within 0.3 eV can differ, since a flatter band nearby can outweigh that state.", "The rest of the states lies in shells that aren't named, such as most elements' outer s, or in no orbital, as between the atoms. Most metals' empty p shells aren't projected on, so their neighbours' counts and shares take in part of that weight.", "The empty d shell of Sr is projected on for the shares, and not for the counts.", "The d shells of Sr and Np are wide enough to take in part of the neighbours' states, so their weight in the filled states can be too high.", "The remaining notes are on the crystal's structure and ground state.", "The ground state's moments on neptunium are the spins alone, without the orbital moments that spin–orbit coupling brings. The real moments on neptunium, and their order, may be quite different, or they may vanish.", "In our tests on oxides, the gap in r²SCAN with a U missed measured ones by 0.5 eV on average, and was about as often too wide as too narrow.", "r²SCAN+U can choose the wrong magnetic order, or give one to a crystal that really has none."], "caution": "The crystal's structure or ground state is in some doubt; see the notes after the results.", "structure": {"cell": {"a": 5.354, "c": 5.285}, "sites": [["Sr", "1a", 0, 0, 0], ["Np", "1d", "1/3", "2/3", 0.5], ["V", "1f", "2/3", "1/3", 0.5], ["O", "6l", 0.3818, 0.0177, 0.2978]], "relaxed_in": "r²SCAN+U (U = 1 eV on Np and 1 eV on V)", "starting_structure": "a calculated one from the Alexandria database"}, "values": {"filled_shells": {"Np 6d": {"electrons_per_atom": 1.6, "centre_eV": -4.8, "lower_mark_eV": -5.5, "upper_mark_eV": -3.0}, "Np 5f": {"electrons_per_atom": 3.6, "centre_eV": -2.59, "lower_mark_eV": -4.4, "upper_mark_eV": -1.1}, "V 3d": {"electrons_per_atom": 2.9, "centre_eV": -3.71, "lower_mark_eV": -5.3, "upper_mark_eV": -0.2}, "O 2p": {"electrons_per_atom": 4.7, "centre_eV": -3.61, "lower_mark_eV": -5.3, "upper_mark_eV": -2.0}}, "shares_within_0.3_eV_of_the_valence_band_top_percent": {"V 3d": 60, "O 2p": 20, "Np 5f": 16, "Np 6d": 2, "Sr 4d": 1, "the rest": 2}, "shares_within_0.3_eV_of_the_conduction_band_bottom_percent": {"V 3d": 59, "Np 5f": 23, "O 2p": 15, "Sr 4d": 1, "Np 6d": 1, "the rest": 2}, "shares_of_the_highest_filled_state_percent": {"V 3d": 69, "O 2p": 24, "Np 6d": 3, "Np 5f": 2, "the rest": 2}, "shares_of_the_lowest_empty_state_percent": {"V 3d": 68, "Np 5f": 16, "O 2p": 11, "Np 6d": 2, "the rest": 2}, "other_spins_edge_below_the_valence_band_top_eV": 1.49, "other_spins_edge_above_the_conduction_band_bottom_eV": 0.7, "top_and_bottom_have_opposite_spins": false}, "ground_state": {"method": "r²SCAN+U", "program": "dft", "energy_above_hull_meV_per_atom": 133, "magnetic_order": "ferromagnetic", "kind_of_order_is_decided_in_this_method": false}, "notes_on_the_results": {"notes": ["The remaining notes are on the crystal's structure and ground state.", "The magnetic order is undecided, since the lowest states are too close to rank with confidence.", "The gap depends on the order: in r²SCAN+U and on the same k-points, another state, with opposed spins and no net moment, has a gap that is 0.10 eV wider.", "The electrons with a U may settle in several states, and this is the lowest that a search found in this cell."]}, "run_times": {"this_property": ["r²SCAN+U single point with density of states, 2 runs (9 atoms, 294 k-points, 1,584-point k-mesh for the density of states, spin-polarised): 22 to 60 s each on 16 vCPUs.", "Of these, the runs added for the analysis of the shells (methods run: r²SCAN+U) used 5.9 vCPU-minutes.", "Of these, the runs added for the analysis of the band edges (methods run: r²SCAN+U) used 16 vCPU-minutes.", "A calculation may also rest on runs that weren't added for it."]}}